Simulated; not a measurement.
{"formula": "Na4Ag3BaF12", "space_group": "Im-3", "property": "orbital make-up of the electronic states", "method": {"name": "r²SCAN, with Löwdin's projections of the states", "program": "our DFT code", "known_error": "In our tests on 61 crystals, our DFT code and VASP agreed within 0.05 eV on a centre and 1 point on a share nine times in ten, but another choice of orbitals often changes a share by 10 to 60% of itself, and typically moves a centre by 0.1 eV, or by 0.3 for an early metal's d and 0.7 for a metal's p."}, "notes": ["Our DFT code projects the states on free atoms' orbitals, made orthogonal by Löwdin's method, and our own script averages over energy, so counts and shares are approximate.", "A shell's centre is the mean energy of the middle 80% of its filled states, over all its element's atoms, and its marks are the means around their 10% and 90% points. Its count includes its share of the bonds, so a formally empty shell has one too.", "What a shell has below the lowest energy that is counted, as in the 2s bands of N, O and F, is left out, so its count can be short.", "Energies are from the valence-band top, and states are counted down to −12 eV, or −17 for Ba 5p. A shell may have gaps between its marks, so its centre is a mean and needn't be a level. Weight in a distant band can pull a mark far out, and the centre too.", "The shares of the highest filled and the lowest empty state are means over any states that are degenerate with them. Those within 0.3 eV can differ, since a flatter band nearby can outweigh that state.", "The rest of the states lies in shells that aren't named, such as most elements' outer s, or in no orbital, as between the atoms. Most metals' empty p shells aren't projected on, so their neighbours' counts and shares take in part of that weight.", "The empty d shell of Ba is projected on for the shares, and not for the counts.", "The d shell of Ba is wide enough to take in part of the neighbours' states, so its weight in the filled states can be too high.", "These states are calculated without spin–orbit coupling, which would split Ba 5p.", "The remaining notes are on the crystal's structure and ground state.", "r²SCAN can choose the wrong magnetic order, or give one to a crystal that really has none."], "caution": "The crystal's structure or ground state is in some doubt; see the notes after the results.", "values": {"filled_shells": {"Ag 4d": {"electrons_per_atom": 9.3, "centre_eV": -2.53, "lower_mark_eV": -4.6, "upper_mark_eV": -1.0}, "Ba 5p": {"electrons_per_atom": 5.9, "centre_eV": -10.21, "lower_mark_eV": -10.2, "upper_mark_eV": -9.7}, "F 2p": {"electrons_per_atom": 5.7, "centre_eV": -2.74, "lower_mark_eV": -4.3, "upper_mark_eV": -1.4}}, "shares_within_0.3_eV_of_the_valence_band_top_percent": {"F 2p": 53, "Ag 4d": 44, "Ba 5d": 1, "the rest": 2}, "shares_within_0.3_eV_of_the_conduction_band_bottom_percent": {"Ag 4d": 56, "F 2p": 41, "Ba 5d": 1, "the rest": 3}, "shares_of_the_highest_filled_state_percent": {"F 2p": 54, "Ag 4d": 44, "the rest": 2}, "shares_of_the_lowest_empty_state_percent": {"Ag 4d": 56, "F 2p": 40, "Ba 5d": 2, "the rest": 2}, "other_spins_edge_below_the_valence_band_top_eV": 0.84, "other_spins_edge_above_the_conduction_band_bottom_eV": 3.14, "top_and_bottom_have_opposite_spins": true}, "structure": {"cell": {"a": 8.236}, "sites": [["Na", "8c", 0.25, 0.25, 0.25], ["Ag", "6b", 0, 0.5, 0.5], ["Ba", "2a", 0, 0, 0], ["F", "24g", 0, 0.1655, 0.3071]], "relaxed_in": "r²SCAN", "starting_structure": "a calculated one from the Alexandria database"}, "ground_state": {"method": "r²SCAN", "program": "our DFT code", "energy_above_hull_meV_per_atom": 0, "magnetic_order": "ferromagnetic", "kind_of_order_is_decided_in_this_method": false}, "notes_on_the_results": {"notes": ["The highest energy at which Ba 5p holds most of the states is −10.18 eV, and the next band begins 4.75 eV above that.", "The remaining notes are on the crystal's structure and ground state.", "The magnetic order is undecided, since the lowest states are too close to rank with confidence.", "Without a U, the gap in r²SCAN of a compound with moments on an open d shell can be several times too narrow."]}, "run_times": {"this_property": ["Our DFT code, r²SCAN single point with density of states, 2 runs (20 atoms, 5×5×5 k-mesh, 10×10×10 k-mesh for the density of states, spin-polarised): 39 to 40 s each on 16 vCPUs (Intel Xeon).", "Of these, the runs added for the analysis of the shells (methods run: r²SCAN) used 10 vCPU-minutes.", "Of these, the runs added for the analysis of the band edges (methods run: r²SCAN) used 11 vCPU-minutes.", "A calculation may also rest on runs that weren't added for it."]}}